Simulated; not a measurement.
{"case": "S in place of Ge or Si at the interface of Si₀.₅Ge₀.₅ on Ge(001)", "method": "The results below are calculated by density functional theory, and not measured. Each follows the name of its functional. The learned potential PET-MAD relaxed 226 starting structures. From its lowest and displacements of the best, r²SCAN in our DFT code (PAW, 500 eV, Gaussian smearing of 0.1 eV) relaxed 35 to 0.02 eV/Å on a shifted 3×3 k-mesh, and gave the listed sites' values on 7×7. The cell keeps the clean superlattice's size. HSE06, also in our DFT code, ran on the whole cell at r²SCAN's structures. Its value is its difference from r²SCAN on 3×3, added to r²SCAN's. Taking that on 2×2 instead moves the energies and shifts that are given by up to 0.02 eV. Band edges are the bulk crystal's in the same functional, placed in the cell by the potential at its atoms. For the lower density, only each region's lowest site, and any undistorted rival of a distorted one, were relaxed again by r²SCAN in a wider cell, with spin where they had it and values on 4×4. The meshes leave a change of under about 0.03 eV between the densities unresolved. A site has spin only where a moment is given. Nothing has spin–orbit coupling.", "check_against_measurements": "Eight partition energies, of B, P and As between Si or Ge and SiGe and of Be and Zn at junctions on GaAs and InP, were compared with values worked out from measured concentrations, after scaling to the measured alloy where that differed. r²SCAN had the preferred side right in all eight and missed them by 0.05 eV (root mean square), and HSE06 by 0.07 eV, against 0.12 eV for guessing no preference. Arsenic was tested only against Ge, and the values on Si are means over two ordered alloys, of which that with 25% Ge gave P no preference. No measurement tested the segregation energies to the interface itself, the shifts, the offsets, any interstitial, any other dopant or host, or any other sort of junction.", "numerical_checks": "In 13 cases at such junctions, r²SCAN single points in VASP came within 0.02 eV of our DFT code's for one segregation energy each and any shift, and a finer k-mesh moved those by up to 0.02 eV. A longer search found no lower site for that energy. In eight more, with Li, Na, Cu, Br, Tl, Pb, Sc and Cd, r²SCAN in VASP came within 0.03 eV.", "limits": "This is one ordered interface at 0 K, with one dopant atom in each cell. It has no steps, dislocations, vacancies, clusters or second phases, which can dominate a real sample, and nothing tests whether so much of the dopant would dissolve.", "interface": "Calculated figures here are r²SCAN's, unless another method is named. The cell is a coherent (001) superlattice of 28 Å of Ge and 27 Å of Si₀.₅Ge₀.₅, in the diamond structure, at r²SCAN's lattice constant of Ge (a = 5.676 Å). The Si₀.₅Ge₀.₅ is stretched by 2.3% in the plane. The Si₀.₅Ge₀.₅ is an ordered stand-in for the random alloy, in which every atom has two Ge and two Si neighbours. In r²SCAN the clean cell has a gap of only 0.28 eV on a k-mesh through Γ, so a small shift of the bands can move charge between the layers. The atoms and the period were relaxed in r²SCAN from the ideal lattice's sites. No intermixed or stepped interface was tried, and there are no dislocations.", "definitions": "The segregation energy is that of the cell with S on the lowest site found at the interface, less that with it on the lowest found in one side's interior, both in place of Ge or Si. It is negative where the dopant prefers the interface, which reaches from about 3.7 Å under the boundary to 2.7 Å over it. The boundary is the height at which Ge, below, meets Si₀.₅Ge₀.₅. The energies in sites count from that lowest site at the interface. Every cell is neutral and has one dopant, so in an interior too the dopants form a sheet. Its carriers can pass to the other side, 1 to 2 nm away, so that reference isn't a bulk crystal's at a set Fermi level. The shift is the rise that the dopant gives to the bands of Si₀.₅Ge₀.₅ against those of Ge, from the electrostatic potential at each side's deep atoms, followed along its slope to the boundary. Only one of the cell's two interfaces is doped. An offset is the edge of Si₀.₅Ge₀.₅ less that of Ge. S was also tried as an interstitial, with DFT only where the potential put that near the lowest. Sites that replace different atoms are compared at the chemical potentials that the crystals Ge and SiGe set.", "warnings": ["The alloy is one ordered arrangement. In r²SCAN two such alloys on Si departed from a steady trend with Ge by about 0.1 eV in the conduction offset and 0.06 eV in donors' energies, so smaller values needn't have a random alloy's sign."], "dopant_density_in_1e14_per_cm2": 1.55, "segregation_energy_eV": {"from the interior of Ge": {"r2SCAN": -0.26, "HSE06": -0.24}, "from the interior of Si₀.₅Ge₀.₅": {"r2SCAN": 0.03, "HSE06": 0.03}}, "band_offset_shift_eV": {"r2SCAN": null, "HSE06": null}, "lowest_site_at_the_interface": {"relaxed_in": "r2SCAN", "place": "the second atomic layer of Si₀.₅Ge₀.₅", "sort": "in place of Ge", "height_over_the_boundary_A": 2.1, "neighbours": "2 Si at 2.30 to 2.31 Å and 2 Ge at 2.69 to 2.70 Å", "replaces_atom": 85}, "partition_energy_eV": {"inside Si₀.₅Ge₀.₅ less inside Ge": {"r2SCAN": -0.29, "HSE06": -0.27}}, "band_offsets_eV": {"r2SCAN": {"clean": {"valence": -0.09, "conduction": -0.13}}, "HSE06": {"clean": {"valence": -0.11, "conduction": -0.23}}}, "at_a_lower_density_in_r2SCAN": {"dopant_density_in_1e14_per_cm2": 0.78, "segregation_energy_eV": {"from the interior of Ge": -0.17, "from the interior of Si₀.₅Ge₀.₅": 0.06}, "band_offset_shift_eV": null, "neighbours_at_the_interface": "2 Si at 2.35 Å and 2 Ge at 2.70 to 2.71 Å"}, "over_all_sorts_of_site_in_r2SCAN": {"lowest_sort": {"at the interface": "as an interstitial", "inside Ge": "in place of Ge", "inside Si₀.₅Ge₀.₅": "as an interstitial"}, "segregation_energy_eV": {"from the interior of Ge": -0.27, "from the interior of Si₀.₅Ge₀.₅": 0.04}, "band_offset_shift_eV": -0.15}, "sites": [{"relaxed_in": "r2SCAN", "place": "the interior of Ge", "sort": "in place of Ge", "height_over_the_boundary_A": -14.9, "neighbours": "4 Ge at 2.54 Å", "replaces_atom": 37, "counts_as_the_interface": false, "energy_eV": {"r2SCAN": 0.26, "HSE06": 0.24}}, {"relaxed_in": "r2SCAN", "place": "the sixth atomic layer of Ge", "sort": "in place of Ge", "height_over_the_boundary_A": -7.8, "neighbours": "4 Ge at 2.54 to 2.55 Å", "replaces_atom": 57, "counts_as_the_interface": false, "energy_eV": {"r2SCAN": 0.26}}, {"relaxed_in": "r2SCAN", "place": "the third atomic layer of Ge", "sort": "in place of Ge", "height_over_the_boundary_A": -3.5, "neighbours": "4 Ge at 2.53 to 2.57 Å", "replaces_atom": 69, "counts_as_the_interface": true, "energy_eV": {"r2SCAN": 0.25}, "band_offset_shift_eV": {"r2SCAN": null}}, {"relaxed_in": "r2SCAN", "place": "the first atomic layer of Ge", "sort": "in place of Ge", "height_over_the_boundary_A": -0.6, "neighbours": "1 Si at 2.24 Å and 3 Ge at 2.54 to 2.68 Å", "replaces_atom": 79, "counts_as_the_interface": true, "energy_eV": {"r2SCAN": 0.17}, "band_offset_shift_eV": {"r2SCAN": null}}, {"relaxed_in": "r2SCAN", "place": "the interface", "sort": "as an interstitial", "height_over_the_boundary_A": 0.5, "neighbours": "2 Si at 2.09 to 2.10 Å", "largest_move_of_another_atom_A": 0.6, "counts_as_the_interface": true, "energy_eV": {"r2SCAN": -0.01, "HSE06": -0.19}, "band_offset_shift_eV": {"r2SCAN": -0.15, "HSE06": -0.17}}, {"relaxed_in": "r2SCAN", "place": "the first atomic layer of Si₀.₅Ge₀.₅", "sort": "in place of Ge", "height_over_the_boundary_A": 0.7, "neighbours": "1 Si at 2.26 Å and 3 Ge at 2.54 to 2.66 Å", "replaces_atom": 81, "counts_as_the_interface": true, "energy_eV": {"r2SCAN": 0.03, "HSE06": 0.02}, "band_offset_shift_eV": {"r2SCAN": null, "HSE06": null}}, {"relaxed_in": "r2SCAN", "place": "the interface", "sort": "as an interstitial", "height_over_the_boundary_A": 2.0, "neighbours": "2 Si at 2.09 to 2.10 Å", "largest_move_of_another_atom_A": 0.6, "counts_as_the_interface": true, "energy_eV": {"r2SCAN": -0.01}, "band_offset_shift_eV": {"r2SCAN": -0.14}}, {"relaxed_in": "r2SCAN", "place": "the second atomic layer of Si₀.₅Ge₀.₅", "sort": "in place of Ge", "height_over_the_boundary_A": 2.1, "neighbours": "2 Si at 2.30 to 2.31 Å and 2 Ge at 2.69 to 2.70 Å", "replaces_atom": 85, "counts_as_the_interface": true, "energy_eV": {"r2SCAN": 0.0, "HSE06": 0.0}, "band_offset_shift_eV": {"r2SCAN": null, "HSE06": null}}, {"relaxed_in": "r2SCAN", "place": "the second atomic layer of Si₀.₅Ge₀.₅", "sort": "in place of Si", "height_over_the_boundary_A": 2.1, "neighbours": "2 Si at 2.28 to 2.29 Å and 2 Ge at 2.72 to 2.74 Å", "replaces_atom": 87, "counts_as_the_interface": true, "energy_eV": {"r2SCAN": 0.16}, "band_offset_shift_eV": {"r2SCAN": null}}, {"relaxed_in": "r2SCAN", "place": "the interior of Si₀.₅Ge₀.₅", "sort": "as an interstitial", "height_over_the_boundary_A": 12.3, "neighbours": "2 Si at 2.10 Å", "counts_as_the_interface": false, "energy_eV": {"r2SCAN": -0.05}}, {"relaxed_in": "r2SCAN", "place": "the interior of Si₀.₅Ge₀.₅", "sort": "as an interstitial", "height_over_the_boundary_A": 12.8, "neighbours": "2 Si at 2.09 Å", "counts_as_the_interface": false, "energy_eV": {"r2SCAN": -0.03}}, {"relaxed_in": "r2SCAN", "place": "the interior of Si₀.₅Ge₀.₅", "sort": "in place of Ge", "height_over_the_boundary_A": 13.0, "neighbours": "2 Si at 2.32 to 2.33 Å and 2 Ge at 2.67 Å", "replaces_atom": 117, "counts_as_the_interface": false, "energy_eV": {"r2SCAN": -0.03, "HSE06": -0.03}}], "change_in_an_electrons_potential_energy": {"about": "In r²SCAN, with the dopant on that lowest site: the median over the other atoms in slices of 4 Å, against the deep atoms of Ge.", "height_over_the_boundary_A": [-26, -22, -18, -13, -10, -6, -2, 2, 6, 10, 14, 18, 23, 26], "eV": [0.04, 0.03, 0.01, 0.0, -0.01, -0.03, -0.07, -0.03, -0.02, 0.04, 0.06, 0.07, 0.06, 0.05]}, "why_null": ["For r²SCAN's shift, HSE06's shift, the lower density's shift and a shift in sites: the doped cell has a partly filled band or bent bands, so that the shift depends on where it's read."], "structures": {"about": "Cartesian positions in Å, both relaxed in r²SCAN. The doped one has the lowest site at the interface, and began from PET-MAD's relaxed structure. Atoms count from 1.", "cell": [[8.0271, 0.0, 0.0], [0.0, 8.0271, 0.0], [0.0, 0.0, 55.6562]], "boundary_z": 28.35, "clean": ["Ge 0.008 -0.032 0.708", "Ge 4.022 3.981 0.708", "Ge 4.005 0.029 0.694", "Ge -0.008 4.042 0.694", "Ge 2.010 0.008 2.128", "Ge 6.024 4.022 2.128", "Ge 6.017 -0.009 2.113", "Ge 2.004 4.005 2.113", "Ge 1.998 2.010 3.546", "Ge 6.011 6.024 3.546", "Ge 2.015 6.017 3.530", "Ge 6.029 2.003 3.531", "Ge 4.017 2.008 4.949", "Ge 0.003 6.022 4.949", "Ge 4.010 6.019 4.964", "Ge -0.004 2.006 4.964", "Ge 0.001 -0.003 6.376", "Ge 4.015 4.010 6.376", "Ge 4.012 0.004 6.374", "Ge -0.001 4.017 6.374", "Ge 2.007 0.002 7.794", "Ge 6.021 4.015 7.794", "Ge 6.020 -0.001 7.792", "Ge 2.006 4.013 7.792", "Ge 2.006 2.008 9.213", "Ge 6.019 6.021 9.213", "Ge 2.008 6.020 9.210", "Ge 6.022 2.007 9.210", "Ge 4.015 2.008 10.629", "Ge 0.001 6.021 10.629", "Ge 4.013 6.021 10.631", "Ge 0.000 2.008 10.631", "Ge 0.000 0.001 12.048", "Ge 4.014 4.014 12.048", "Ge 4.014 0.002 12.049", "Ge 0.001 4.015 12.049", "Ge 2.007 0.002 13.467", "Ge 6.021 4.015 13.467", "Ge 6.021 0.001 13.467", "Ge 2.008 4.015 13.467", "Ge 2.007 2.008 14.886", "Ge 6.021 6.022 14.885", "Ge 2.008 6.022 14.885", "Ge 6.021 2.008 14.885", "Ge 4.014 2.008 16.304", "Ge 0.001 6.021 16.304", "Ge 4.014 6.022 16.304", "Ge 0.001 2.009 16.304", "Ge 0.000 0.002 17.721", "Ge 4.014 4.016 17.721", "Ge 4.015 0.002 17.723", "Ge 0.001 4.015 17.724", "Ge 2.006 0.002 19.140", "Ge 6.019 4.015 19.140", "Ge 6.023 0.002 19.142", "Ge 2.009 4.016 19.142", "Ge 2.008 2.008 20.558", "Ge 6.022 6.021 20.558", "Ge 2.007 6.023 20.560", "Ge 6.021 2.010 20.560", "Ge 4.013 2.005 21.979", "Ge 0.000 6.018 21.978", "Ge 4.016 6.025 21.976", "Ge 0.002 2.012 21.976", "Ge -0.003 0.003 23.388", "Ge 4.011 4.016 23.388", "Ge 4.018 0.000 23.404", "Ge 0.004 4.013 23.403", "Ge 1.999 -0.002 24.807", "Ge 6.013 4.011 24.807", "Ge 6.030 0.005 24.822", "Ge 2.016 4.018 24.821", "Ge 2.011 2.000 26.224", "Ge 6.025 6.013 26.224", "Ge 2.005 6.030 26.239", "Ge 6.018 2.016 26.239", "Ge 4.007 1.978 27.658", "Ge -0.007 5.991 27.659", "Ge 4.023 6.053 27.644", "Ge 0.010 2.039 27.644", "Ge -0.031 0.010 29.034", "Ge 3.982 4.023 29.034", "Si 4.040 -0.006 29.048", "Si 0.026 4.007 29.048", "Ge 2.024 -0.031 30.397", "Ge 6.037 3.982 30.397", "Si 6.000 0.026 30.411", "Si 1.986 4.040 30.411", "Ge 2.036 2.024 31.762", "Ge 6.049 6.037 31.763", "Si 1.978 6.001 31.776", "Si 5.992 1.987 31.776", "Si 4.031 1.984 33.140", "Si 0.017 5.998 33.140", "Ge 3.994 6.042 33.127", "Ge -0.020 2.029 33.127", "Ge -0.025 -0.020 34.498", "Ge 3.989 3.993 34.498", "Si 4.034 0.017 34.499", "Si 0.020 4.031 34.499", "Ge 2.027 -0.025 35.862", "Ge 6.040 3.989 35.862", "Si 5.998 0.020 35.864", "Si 1.985 4.033 35.864", "Ge 2.028 2.027 37.227", "Ge 6.042 6.040 37.227", "Si 1.984 5.998 37.229", "Si 5.997 1.986 37.229", "Si 4.032 1.985 38.594", "Si 0.019 5.999 38.593", "Ge 3.991 6.041 38.592", "Ge -0.023 2.028 38.591", "Ge -0.024 -0.022 39.957", "Ge 3.990 3.991 39.958", "Si 4.032 0.019 39.957", "Si 0.019 4.033 39.957", "Ge 2.026 -0.023 41.322", "Ge 6.041 3.991 41.322", "Si 5.998 0.020 41.322", "Si 1.984 4.034 41.322", "Ge 2.027 2.028 42.687", "Ge 6.040 6.042 42.687", "Si 1.984 5.999 42.687", "Si 5.998 1.985 42.686", "Si 4.032 1.986 44.051", "Si 0.019 5.999 44.052", "Ge 3.990 6.041 44.051", "Ge -0.024 2.028 44.051", "Ge -0.023 -0.023 45.417", "Ge 3.990 3.991 45.417", "Si 4.032 0.020 45.415", "Si 0.018 4.034 45.415", "Ge 2.028 -0.022 46.781", "Ge 6.041 3.992 46.782", "Si 5.997 0.020 46.780", "Si 1.983 4.034 46.780", "Ge 2.026 2.029 48.146", "Ge 6.039 6.043 48.146", "Si 1.984 5.998 48.144", "Si 5.998 1.985 48.144", "Si 4.033 1.988 49.509", "Si 0.019 6.002 49.509", "Ge 3.988 6.038 49.511", "Ge -0.025 2.025 49.510", "Ge -0.021 -0.023 50.881", "Ge 3.993 3.990 50.882", "Si 4.030 0.021 50.868", "Si 0.016 4.034 50.868", "Ge 2.034 -0.018 52.246", "Ge 6.048 3.996 52.246", "Si 5.991 0.019 52.233", "Si 1.977 4.032 52.233", "Ge 2.022 2.038 53.612", "Ge 6.037 6.051 53.611", "Si 1.986 5.993 53.598", "Si 5.999 1.980 53.598", "Si 4.039 2.013 54.960", "Si 0.026 6.026 54.961", "Ge 3.981 6.011 54.974", "Ge -0.033 1.997 54.974"], "doped": ["Ge 0.000 -0.076 0.733", "Ge 4.013 3.937 0.733", "Ge 3.996 -0.015 0.719", "Ge -0.017 3.999 0.719", "Ge 2.000 -0.038 2.155", "Ge 6.014 3.976 2.155", "Ge 6.007 -0.055 2.140", "Ge 1.994 3.959 2.140", "Ge 1.985 1.963 3.575", "Ge 5.998 5.977 3.575", "Ge 2.002 5.970 3.560", "Ge 6.016 1.956 3.560", "Ge 4.003 1.959 4.980", "Ge -0.011 5.973 4.980", "Ge 3.996 5.970 4.996", "Ge -0.018 1.957 4.996", "Ge -0.016 -0.053 6.410", "Ge 3.998 3.961 6.410", "Ge 3.995 -0.046 6.408", "Ge -0.018 3.968 6.407", "Ge 1.989 -0.050 7.830", "Ge 6.003 3.964 7.831", "Ge 6.002 -0.052 7.829", "Ge 1.989 3.961 7.828", "Ge 1.985 1.956 9.251", "Ge 5.999 5.969 9.252", "Ge 1.988 5.968 9.249", "Ge 6.002 1.955 9.249", "Ge 3.993 1.954 10.670", "Ge -0.020 5.967 10.670", "Ge 3.992 5.967 10.672", "Ge -0.021 1.954 10.673", "Ge -0.023 -0.054 12.092", "Ge 3.990 3.959 12.092", "Ge 3.990 -0.053 12.092", "Ge -0.023 3.960 12.093", "Ge 1.983 -0.055 13.513", "Ge 5.995 3.958 13.512", "Ge 5.996 -0.055 13.513", "Ge 1.983 3.958 13.514", "Ge 1.980 1.950 14.935", "Ge 5.993 5.964 14.933", "Ge 1.981 5.965 14.935", "Ge 5.993 1.951 14.934", "Ge 3.987 1.948 16.357", "Ge -0.029 5.963 16.354", "Ge 3.987 5.964 16.355", "Ge -0.028 1.950 16.355", "Ge -0.033 -0.058 17.773", "Ge 3.984 3.956 17.775", "Ge 3.985 -0.059 17.780", "Ge -0.029 3.956 17.776", "Ge 1.971 -0.061 19.193", "Ge 5.990 3.955 19.196", "Ge 5.992 -0.059 19.203", "Ge 1.978 3.956 19.197", "Ge 1.973 1.945 20.611", "Ge 5.989 5.957 20.622", "Ge 1.970 5.962 20.619", "Ge 5.989 1.951 20.621", "Ge 3.975 1.944 22.034", "Ge -0.034 5.949 22.048", "Ge 3.978 5.963 22.037", "Ge -0.028 1.953 22.038", "Ge -0.035 -0.058 23.448", "Ge 3.965 3.952 23.449", "Ge 3.985 -0.059 23.461", "Ge -0.034 3.945 23.482", "Ge 1.968 -0.062 24.865", "Ge 5.960 3.934 24.872", "Ge 5.997 -0.057 24.880", "Ge 1.982 3.954 24.904", "Ge 1.975 1.924 26.302", "Ge 5.991 5.954 26.273", "Ge 1.971 5.981 26.309", "Ge 5.972 1.932 26.323", "Ge 3.959 1.874 27.761", "Ge -0.050 5.944 27.713", "Ge 3.999 5.988 27.704", "Ge -0.027 1.970 27.719", "Ge -0.160 -0.055 29.094", "Ge 3.979 3.955 29.069", "Si 4.078 -0.115 29.156", "Si -0.001 3.960 29.085", "S 2.170 -0.228 30.453", "Ge 6.026 3.939 30.439", "Si 5.967 -0.018 30.500", "Si 1.978 4.021 30.403", "Ge 2.052 2.099 31.804", "Ge 6.065 5.988 31.808", "Si 2.040 5.917 31.764", "Si 5.987 1.956 31.818", "Si 4.036 1.956 33.170", "Si 0.066 5.980 33.120", "Ge 4.011 6.004 33.153", "Ge -0.010 1.991 33.135", "Ge -0.002 -0.054 34.502", "Ge 3.997 3.960 34.522", "Si 4.036 -0.016 34.513", "Si 0.061 4.007 34.485", "Ge 2.037 -0.058 35.881", "Ge 6.072 3.971 35.862", "Si 6.013 -0.010 35.864", "Si 1.998 4.001 35.878", "Ge 2.038 1.995 37.241", "Ge 6.057 6.017 37.236", "Si 1.993 5.965 37.243", "Si 6.017 1.958 37.225", "Si 4.051 1.954 38.595", "Si 0.029 5.969 38.608", "Ge 4.004 6.011 38.601", "Ge -0.014 1.993 38.602", "Ge -0.012 -0.054 39.973", "Ge 4.002 3.958 39.964", "Si 4.045 -0.010 39.965", "Si 0.027 4.000 39.968", "Ge 2.040 -0.054 41.334", "Ge 6.049 3.957 41.334", "Si 6.007 -0.014 41.334", "Si 1.995 4.000 41.330", "Ge 2.035 1.996 42.700", "Ge 6.047 6.007 42.699", "Si 1.993 5.965 42.697", "Si 6.005 1.951 42.700", "Si 4.039 1.952 44.066", "Si 0.026 5.964 44.063", "Ge 3.996 6.005 44.065", "Ge -0.017 1.993 44.065", "Ge -0.018 -0.058 45.430", "Ge 3.995 3.956 45.433", "Si 4.036 -0.016 45.429", "Si 0.023 3.998 45.429", "Ge 2.031 -0.059 46.797", "Ge 6.046 3.955 46.797", "Si 6.001 -0.017 46.795", "Si 1.987 3.996 46.796", "Ge 2.027 1.992 48.163", "Ge 6.041 6.006 48.163", "Si 1.986 5.961 48.161", "Si 6.000 1.947 48.161", "Si 4.033 1.949 49.526", "Si 0.020 5.963 49.527", "Ge 3.989 6.000 49.529", "Ge -0.025 1.986 49.529", "Ge -0.023 -0.063 50.901", "Ge 3.991 3.951 50.900", "Si 4.028 -0.018 50.887", "Si 0.014 3.995 50.887", "Ge 2.032 -0.059 52.267", "Ge 6.045 3.954 52.266", "Si 5.988 -0.023 52.253", "Si 1.974 3.991 52.253", "Ge 2.017 1.996 53.633", "Ge 6.031 6.009 53.633", "Si 1.981 5.951 53.619", "Si 5.994 1.938 53.620", "Si 4.033 1.970 54.984", "Si 0.020 5.983 54.983", "Ge 3.975 5.967 54.998", "Ge -0.038 1.954 54.998"]}, "run_times": ["r²SCAN relaxation in our DFT code, 38 runs (160 to 161 atoms): 175 to 904 s each on 16 vCPUs (AMD EPYC).", "search of the dopant's sites with the learned potential PET-MAD (160 atoms): 476 s on 16 vCPUs (AMD EPYC).", "r²SCAN single point in our DFT code, 14 runs (2 to 161 atoms): 6 to 193 s each on 16 vCPUs (AMD EPYC).", "r²SCAN single point in our DFT code, 21 runs (160 to 161 atoms): 195 to 321 s each on 32 vCPUs (AMD EPYC).", "r²SCAN relaxation in our DFT code, 9 runs (160 to 320 atoms): 155 to 746 s each on 32 vCPUs (AMD EPYC).", "r²SCAN single point in our DFT code, 9 runs (160 to 320 atoms): 251 to 1,484 s each on 60 vCPUs (AMD EPYC, Intel Xeon).", "HSE06 single point in our DFT code, 6 runs (160 to 161 atoms): 198 to 450 s each on 60 vCPUs (AMD EPYC, Intel Xeon).", "HSE06 single point in our DFT code, 6 runs (160 to 161 atoms): 147 to 188 s each on 32 vCPUs (AMD EPYC).", "HSE06 single point in our DFT code (2 atoms): 15 s on 16 vCPUs (AMD EPYC).", "r²SCAN band edges of a bulk crystal in our DFT code, 4 runs (2 to 8 atoms): 4 to 16 s each on 16 vCPUs (AMD EPYC).", "HSE06 band edges of a bulk crystal in our DFT code, 2 runs (2 to 8 atoms): 6 to 23 s each on 16 vCPUs (AMD EPYC)."]}